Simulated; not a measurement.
{"formula": "MgNi", "space_group": "P6_3/mmc", "property": "electric field gradients and quadrupole couplings", "method": {"name": "r²SCAN", "program": "our DFT code", "known_error": "In our tests on 74 crystals, 83 quadrupole couplings of various elements lay typically 10% from the measured ones, and within 25% four times in five, though small ones can be far off."}, "notes": ["The gradients are for atoms at rest. Vzz is the tensor's principal value of largest size. A coupling is the size of eQVzz/h, for the isotope's tabulated quadrupole moment Q (Stone, IAEA, INDC(NDS)-0833, 2021). A site's number counts its element's sites in the structure's order.", "The gradient at Ni is less sure than the known error says. In our repeats of gradients over 0.3 × 10²¹ V/m² that passed our other checks, our DFT code's and VASP's sizes differed by over a quarter at 17 of 48 sites of Ni and 12 of 44 of Ir, against 4% of all others."], "caution": "Some of these results are doubtful; see the notes after them.", "values": {"sites": {"Mg1": {"Vzz_1e21_V_per_m2": -2.38, "asymmetry": 0.0, "Vzz_axis": "along c", "isotope": "25Mg", "quadrupole_coupling_size_MHz": 11.4, "highest_NQR_line_MHz": 3.43}, "Mg2": {"Vzz_1e21_V_per_m2": -0.18, "asymmetry": 0.0, "Vzz_axis": "along c (towards a neighbouring Mg)", "isotope": "25Mg", "quadrupole_coupling_size_MHz": 0.85, "highest_NQR_line_MHz": 0.255}, "Ni": {"Vzz_1e21_V_per_m2": -3.39, "asymmetry": 0.43, "isotope": "61Ni", "quadrupole_coupling_size_MHz": 13.3, "highest_NQR_line_MHz": 6.84}}}, "structure": {"cell": {"a": 4.986, "c": 7.948}, "sites": [["Mg", "2a", 0, 0, 0], ["Mg", "4f", "1/3", "2/3", 0.0716], ["Ni", "6h", 0.8242, 0.6484, 0.25]], "relaxed_in": "r²SCAN", "starting_structure": "a calculated one from the Alexandria database"}, "ground_state": {"method": "r²SCAN", "program": "our DFT code", "energy_above_hull_meV_per_atom": 47, "magnetic_order": "none"}, "notes_on_the_results": {"notes": ["At Ni, a coarser mesh of k-points may change the gradient by up to a quarter, or by 0.04 × 10²¹ V/m² where it is small.", "The remaining notes are on the crystal's structure and ground state.", "Another structure of this formula, one built by analogy with a form of MgCo, in space group Fd-3m, lies 40 meV per atom below the crystal."]}, "run_times": {"this_property": ["Our DFT code, r²SCAN single point with electric field gradients (12 atoms, 1,352 k-points): 16 s on 16 vCPUs (Intel Xeon).", "Our DFT code, r²SCAN single point with electric field gradients (12 atoms, 700 k-points): 34 s on 4 vCPUs (Intel Xeon).", "Together these used 6.5 vCPU-minutes."]}}